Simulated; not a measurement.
{"formula": "Y4MgV3O12", "space_group": "P-1", "property": "phonon spectrum", "method": {"name": "harmonic phonons by finite displacements in r²SCAN+U", "program": "The DFT code for the forces and phonopy 4.13 for the interpolation, with our own scripts for the force constants and sums", "known_error": "In our tests of r²SCAN on magnetic insulators, mostly with a U, the highest optical frequency at Γ, without any longitudinal shift, was typically 1% from the measured one and at worst 35% (17 crystals), and the entropy, which lacks the spins' part, up to 22% too low (4)."}, "notes": ["The force constants are from frozen waves at 8 distinct wavevectors, on a superlattice that is at least 10 Å across.", "The LO–TO splitting is from Born charges and ε∞ found by perturbation theory with PBEsol+U, on the crystal as relaxed in PBEsol+U, with a U of 2.4 eV on V, so the longitudinal modes and the highest frequency are less sure than the rest.", "The optical frequencies at Γ are without the shift of the longitudinal modes.", "The sums over the modes are given whether or not the crystal survives to each temperature, and leave out anharmonicity, thermal expansion and the spins' part.", "An instability between the calculated wavevectors could be missed, as could a weak one to a uniform strain.", "The Debye temperature is that of a Debye spectrum with the same mean frequency, and can lie far from the usual one, which rests on the sound waves.", "The dispersion's lines are in the reciprocal axes of the conventional cell, and run from Γ up to the wave that doubles the primitive cell. A point with * is interpolated, which is least sure for the lowest branches, and can make a real mode imaginary. At ζ = 0 the longitudinal modes have their shift for that direction.", "Wavevectors q are in the reciprocal axes of the conventional cell.", "The remaining notes are on the crystal's structure and ground state.", "In our tests on oxides, the gap in r²SCAN with a U missed measured ones by 0.5 eV on average, and was about as often too wide as too narrow.", "r²SCAN+U can choose the wrong magnetic order, or give one to a crystal that really has none."], "structure": {"cell": {"a": 5.261, "b": 5.584, "c": 7.62, "alpha": 90.12, "beta": 89.83, "gamma": 91.22}, "sites": [["Y", "2i", 0.0254, 0.5736, 0.7508], ["Y", "2i", 0.4916, 0.0635, 0.7498], ["Mg", "1a", 0, 0, 0], ["V", "1b", 0, 0, 0.5], ["V", "1e", 0.5, 0.5, 0], ["V", "1h", 0.5, 0.5, 0.5], ["O", "2i", 0.1065, 0.0422, 0.2535], ["O", "2i", 0.1916, 0.3038, 0.558], ["O", "2i", 0.2088, 0.3161, 0.9464], ["O", "2i", 0.3145, 0.7988, 0.556], ["O", "2i", 0.3158, 0.7968, 0.943], ["O", "2i", 0.3841, 0.5414, 0.2451]], "relaxed_in": "r²SCAN+U (U = 1 eV on V)", "starting_structure": "a guess, made by putting other elements into another crystal's structure, and relaxing or resizing it with learned potentials"}, "values": {"has_imaginary_modes": false, "highest_frequency_cm-1": 688, "optical_frequencies_at_gamma_cm-1": [109, 134, 139, 146, 153, 160, 165, 171, 174, 190, 204, 209, 211, 229, 250, 255, 266, 275, 280, 304, 311, 315, 324, 328, 342, 343, 348, 359, 361, 368, 375, 388, 393, 397, 405, 416, 431, 436, 440, 466, 478, 483, 495, 500, 509, 511, 519, 522, 531, 535, 546, 548, 578, 595, 625, 661, 680], "highest_longitudinal_frequency_at_gamma_cm-1": 684, "frequencies_at_zone_boundary_cm-1": {"q = (0, 0, 1/2)": [81, 83, 92, 95, 119, 125, 144, 147, 159, 160, 177, 183, 188, 191, 212, 220, 241, 247, 261, 266, 285, 285, 294, 302, 313, 326, 331, 332, 341, 361, 363, 370, 378, 380, 383, 395, 406, 407, 417, 420, 442, 467, 478, 485, 495, 497, 509, 510, 512, 524, 525, 530, 531, 548, 553, 583, 642, 649, 673, 684], "q = (1/2, 1/2, 0)": [87, 100, 109, 118, 122, 125, 133, 143, 146, 152, 184, 192, 203, 212, 216, 223, 229, 245, 246, 250, 267, 282, 284, 292, 296, 303, 324, 338, 342, 350, 357, 373, 385, 393, 404, 414, 418, 423, 432, 436, 440, 450, 458, 471, 480, 492, 493, 508, 518, 528, 534, 545, 551, 568, 598, 618, 624, 644, 657, 680], "q = (1/2, 0, 1/2)": [91, 105, 120, 123, 125, 131, 133, 136, 140, 147, 150, 166, 206, 222, 223, 235, 253, 258, 261, 269, 279, 279, 285, 300, 311, 320, 327, 328, 345, 350, 352, 366, 367, 378, 380, 407, 408, 420, 422, 433, 433, 456, 459, 465, 470, 489, 499, 509, 516, 520, 533, 536, 549, 555, 574, 586, 654, 678, 683, 686], "q = (0, 1/2, 1/2)": [95, 99, 100, 110, 122, 124, 126, 138, 157, 164, 172, 177, 213, 216, 229, 235, 246, 260, 263, 265, 267, 275, 296, 302, 304, 310, 312, 333, 337, 352, 359, 368, 376, 387, 400, 405, 413, 417, 418, 428, 438, 450, 455, 470, 489, 491, 502, 508, 516, 524, 532, 539, 540, 554, 563, 580, 657, 673, 679, 685], "q = (1/2, 0, 0)": [96, 100, 111, 116, 120, 123, 125, 139, 140, 160, 184, 188, 190, 197, 236, 238, 246, 248, 250, 255, 266, 285, 299, 306, 314, 320, 320, 343, 344, 352, 363, 367, 370, 373, 379, 396, 406, 416, 425, 441, 447, 452, 457, 466, 482, 488, 502, 508, 509, 520, 528, 546, 547, 564, 575, 589, 650, 669, 685, 688], "q = (0, 1/2, 0)": [98, 104, 109, 114, 127, 136, 138, 147, 158, 163, 168, 174, 174, 192, 230, 235, 242, 249, 252, 268, 280, 290, 296, 302, 303, 309, 321, 329, 336, 342, 353, 372, 379, 388, 389, 407, 417, 423, 430, 435, 441, 452, 459, 463, 491, 502, 506, 507, 520, 528, 533, 536, 542, 557, 576, 579, 651, 667, 681, 681], "q = (1/2, 1/2, 1/2)": [105, 106, 109, 112, 120, 127, 128, 129, 158, 160, 166, 179, 209, 212, 224, 233, 240, 245, 246, 259, 260, 266, 277, 294, 311, 319, 326, 328, 340, 353, 359, 365, 396, 397, 405, 415, 418, 422, 428, 434, 438, 440, 443, 455, 488, 488, 492, 509, 518, 523, 533, 548, 560, 567, 573, 615, 634, 651, 669, 677]}, "dispersion_cm-1": {"(ζ, 0, 0)": {"ζ = 0": [0, 0, 0, 109, 135, 139, 146, 154, 160, 165, 171, 174, 194, 209, 211, 228, 240, 253, 255, 266, 275, 281, 311, 315, 323, 324, 338, 343, 348, 350, 359, 364, 368, 382, 388, 393, 397, 405, 416, 433, 440, 466, 474, 483, 495, 500, 507, 509, 518, 519, 526, 532, 537, 548, 570, 579, 625, 661, 680, 684], "ζ = 1/4*": [60, 63, 108, 119, 122, 132, 143, 146, 148, 151, 167, 177, 203, 211, 220, 224, 235, 239, 251, 258, 285, 296, 299, 311, 320, 323, 327, 347, 349, 354, 359, 368, 375, 376, 380, 392, 400, 409, 420, 426, 449, 457, 469, 478, 482, 494, 497, 510, 517, 521, 532, 538, 547, 552, 578, 581, 638, 665, 683, 686], "ζ = 1/2": [96, 100, 111, 116, 120, 123, 125, 139, 140, 160, 184, 188, 190, 197, 236, 238, 246, 248, 250, 255, 266, 285, 299, 306, 314, 320, 320, 343, 344, 352, 363, 367, 370, 373, 379, 396, 406, 416, 425, 441, 447, 452, 457, 466, 482, 488, 502, 508, 509, 520, 528, 546, 547, 564, 575, 589, 650, 669, 685, 688]}, "(0, ζ, 0)": {"ζ = 0": [0, 0, 0, 109, 135, 139, 146, 155, 160, 165, 171, 174, 190, 205, 209, 211, 242, 251, 255, 266, 275, 289, 310, 311, 315, 325, 328, 343, 348, 349, 360, 366, 374, 377, 388, 395, 399, 416, 428, 436, 440, 456, 466, 483, 495, 500, 502, 509, 519, 520, 526, 531, 544, 548, 574, 595, 625, 661, 673, 680], "ζ = 1/4*": [58, 66, 104, 113, 127, 136, 146, 146, 153, 163, 169, 172, 191, 202, 213, 222, 239, 243, 256, 265, 281, 292, 295, 308, 314, 320, 324, 336, 341, 349, 360, 369, 378, 385, 386, 400, 403, 417, 427, 433, 446, 452, 461, 479, 492, 498, 502, 511, 519, 527, 528, 533, 541, 554, 576, 585, 637, 665, 676, 681], "ζ = 1/2": [98, 104, 109, 114, 127, 136, 138, 147, 158, 163, 168, 174, 174, 192, 230, 235, 242, 249, 252, 268, 280, 290, 296, 302, 303, 309, 321, 329, 336, 342, 353, 372, 379, 388, 389, 407, 417, 423, 430, 435, 441, 452, 459, 463, 491, 502, 506, 507, 520, 528, 533, 536, 542, 557, 576, 579, 651, 667, 681, 681]}, "(0, 0, ζ)": {"ζ = 0": [0, 0, 0, 109, 134, 139, 146, 153, 160, 171, 174, 182, 193, 204, 211, 229, 232, 251, 255, 266, 276, 280, 308, 311, 315, 325, 331, 343, 347, 348, 359, 362, 368, 381, 388, 394, 404, 416, 426, 436, 440, 466, 478, 480, 483, 495, 500, 511, 516, 519, 522, 535, 543, 548, 562, 594, 625, 656, 661, 680], "ζ = 1/4*": [43, 49, 75, 107, 128, 130, 139, 152, 159, 167, 172, 185, 195, 201, 205, 227, 238, 248, 260, 265, 277, 283, 298, 309, 315, 324, 331, 338, 343, 356, 363, 363, 375, 381, 390, 392, 402, 412, 420, 430, 441, 467, 477, 484, 490, 498, 502, 510, 515, 519, 525, 532, 538, 551, 556, 588, 634, 652, 668, 682], "ζ = 1/2": [81, 83, 92, 95, 119, 125, 144, 147, 159, 160, 177, 183, 188, 191, 212, 220, 241, 247, 261, 266, 285, 285, 294, 302, 313, 326, 331, 332, 341, 361, 363, 370, 378, 380, 383, 395, 406, 407, 417, 420, 442, 467, 478, 485, 495, 497, 509, 510, 512, 524, 525, 530, 531, 548, 553, 583, 642, 649, 673, 684]}}, "density_of_states": {"bin_width_cm-1": 40, "percent_of_modes": [0, 1, 6, 9, 5, 6, 8, 8, 8, 8, 8, 6, 8, 8, 3, 1, 5, 2]}, "mean_frequency_cm-1": 357, "mean_frequency_by_element_cm-1": {"Y": 178, "Mg": 353, "V": 315, "O": 427}, "debye_temperature_of_the_mean_frequency_K": 684, "widest_gap_cm-1": 0, "zero_point_energy_meV_per_atom": 66.3, "vibrational_free_energy_meV_per_atom": {"50 K": 66, "100 K": 65, "200 K": 58, "298 K": 43, "600 K": -39, "1000 K": -203}, "vibrational_entropy_J_per_K_mol_atoms": {"50 K": 0.8, "100 K": 3.6, "200 K": 11.1, "298 K": 17.9, "600 K": 33.0, "1000 K": 45.2}, "isochoric_heat_capacity_J_per_K_mol_atoms": {"50 K": 2.0, "100 K": 6.8, "200 K": 15.0, "298 K": 19.2, "600 K": 23.2, "1000 K": 24.3}, "isochoric_specific_heat_at_298_K_J_per_g_K": 0.53, "mean_on_site_force_constant_N_per_m": {"Y": 215, "Mg": 193, "V": 346, "O": 191}, "rms_displacement_along_one_axis_at_298_K_Å": {"Y": 0.068, "Mg": 0.067, "V": 0.057, "O": 0.074}, "rms_displacement_along_one_axis_at_0_K_Å": {"Y": 0.036, "Mg": 0.047, "V": 0.036, "O": 0.054}, "rms_displacement_by_axis_at_298_K_Å": {"Y": {"a": 0.069, "b": 0.063, "c": 0.071}, "Mg": {"a": 0.068, "b": 0.069, "c": 0.064}, "V": {"a": 0.058, "b": 0.057, "c": 0.057}, "O": {"a": 0.074, "b": 0.072, "c": 0.077}}}, "ground_state": {"method": "r²SCAN+U", "program": "dft", "energy_above_hull_meV_per_atom": 1, "magnetic_order": "antiferromagnetic"}, "notes_on_the_results": {"notes": ["The zone's boundary is listed only where a wave doubles the cell. The softest mode there has 54% of its kinetic energy on Y, 23% on O and 23% on V, and moves the atoms mostly along a.", "The spectrum has no gap wider than 6 cm⁻¹.", "The forces are those of its calculated antiferromagnetic order at 0 K."]}, "run_times": {"this_property": ["r²SCAN+U single point, 289 runs (spin-polarised): from 63 s (40 atoms, 128 k-points) to 14 min (80 atoms, 4×4×4 k-mesh) on 16 vCPUs, summing to 24 h.", "PBEsol+U single point, 4 runs (40 atoms, spin-polarised): from 11 s (3×3×3 k-mesh) to 77 s (128 k-points) on 16 vCPUs (AMD EPYC), summing to 2.6 min.", "PBEsol+U search for the lowest filling of the orbitals (40 atoms, 8 k-points, spin-polarised, light settings): 4.2 min on 4 vCPUs (Intel Xeon).", "PBEsol+U relaxation (40 atoms, 48 k-points, spin-polarised, 8 steps): 64 s on 16 vCPUs (AMD EPYC).", "PBEsol+U single point with band energies, 2 runs (40 atoms, 90 k-points, spin-polarised): 56 s (bands at 51 k-points) and 1.9 min (bands at 176 k-points) on 16 vCPUs (AMD EPYC).", "PBEsol+U DFPT permittivity and Born charges with their ground state (40 atoms, 48 k-points, further k-points of its own for the field's response, spin-polarised): 6.7 min on 16 vCPUs (AMD EPYC).", "phonopy, phonon spectrum and thermal properties from given force constants (20 atoms): 9 s on 4 vCPUs (AMD EPYC).", "phonopy, phonon density of states from given force constants (20 atoms): 4 s on 4 vCPUs (AMD EPYC).", "phonopy, phonon dispersion from given force constants (20 atoms): 1 s on 4 vCPUs (AMD EPYC).", "Together these used 390 vCPU-hours."]}}